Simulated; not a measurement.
{"formula": "LiHoO2", "space_group": "P2_1/c", "property": "large polarons", "method": {"name": "r²SCAN, by Fröhlich's model and Feynman's solution of it, from the band masses, the Born charges and the vibrations at Γ", "program": "our DFT code", "known_error": "In our tests on six simple semiconductors and halides, the electrons' coupling lay within 20% of the value that follows from measurements in five (listed by Devreese, arXiv:cond-mat/0004497) and was half of it in CuCl (whose measured phonon we took from memory), and holes, edges of d or f bands and compounds of Pb, Bi or Po weren't tested; none of those tests used our PAW files with 4f in the core."}, "notes": ["With 4f held in the core, the band edges are those of the other electrons, and the real crystal may have a 4f level between them.", "Masses are in electron masses, at the polar phonons' energy from each band edge, and α is the Fröhlich coupling. The model leaves out short-range forces, which can trap a carrier whatever its α.", "Here k is in the reciprocal vectors of the cell that is given.", "The remaining notes are on the crystal's structure and ground state.", "A real form can lie above another if it is made at high pressure or temperature. DFT can also misrank two forms, as r²SCAN puts rutile above anatase, and hcp Co above bcc.", "Ho is calculated as trivalent, with its 4f electrons held in the core, so their moment and levels are left out. Its PAW file is pslibrary's, regenerated with an added f projector that was set by agreement with VASP.", "The gap in r²SCAN is usually too narrow, but the 4f levels that are left out, above all Pr's and Tb's, can really lie inside a wide gap, and make the real one narrower still."], "caution": "Some of these results are doubtful; see the notes after them.", "values": {"electron_frohlich_coupling": 1.96, "electron_polaron_binding_meV": 143, "electron_polaron_mass_m_e": 0.68, "hole_frohlich_coupling": null, "hole_polaron_binding_meV": null, "hole_polaron_mass_m_e": null, "mean_longitudinal_polar_phonon_meV": 71}, "structure": {"cell": {"a": 6.144, "b": 6.086, "c": 6.236, "beta": 119.42}, "sites": [["Li", "4e", 0.2062, 0.157, 0.432], ["Ho", "4e", 0.2676, 0.6311, 0.5231], ["O", "4e", 0.0474, 0.6079, 0.7364], ["O", "4e", 0.4869, 0.1742, 0.1509]], "relaxed_in": "r²SCAN", "starting_structure": "a calculated one from the Materials Project"}, "ground_state": {"method": "r²SCAN", "program": "our DFT code", "energy_above_hull_meV_per_atom": 13, "magnetic_order_without_4f_moments": "none"}, "notes_on_the_results": {"notes": ["ε∞ is 3.48 and ε₀ is 12.4, and 1/ε∞ − 1/ε₀, as a mean over directions, is 0.206. The longitudinal polar modes that screen most lie between 47 and 87 meV.", "Electrons, at Γ: the conductivity mass is 0.46, and α uses ⟨√m⟩² = 0.47. Summed over the polar modes, α is 1.96, and with a mean phonon of 71 meV the length √(ħ/2mω) is 10.7 Å. The polaron is bound by 143 meV, and its mass is 0.68.", "Holes, at a point near k = (0.19, 0, −0.23): the conductivity mass is 1.7, and α uses ⟨√m⟩² = 2.1. Summed over the polar modes, α is 4.31, and with a mean phonon of 70 meV the length √(ħ/2mω) is 5.0 Å. The polaron is bound by 320 meV, and its mass is 11. With the band's anisotropy, the coupling is taken to add to the polaron's mass as α = 5.91 would in a round band. By direction and band, the masses run from about 0.94 to 12 or more, so one mass stands for them only roughly. The polaron's mass is unsure, since at so strong a coupling it rises steeply with any error in α, and the carrier may trap itself. None of these numbers for the holes counts as a value, since in r²SCAN another valley at a point near k = (0.48, 0.47, 0.01), or a flat stretch of the band, lies within 0.05 eV of their edge, and the model leaves that out.", "The remaining notes are on the crystal's structure and ground state.", "The crystal lies 13 meV per atom above another structure of this formula, one built by analogy with a form of LiDyO₂, in space group Pnma."]}, "run_times": {"this_property": ["Our DFT code, r²SCAN DFPT Γ-point phonons, permittivity and Born charges with their ground state (16 atoms, 48 k-points, 96-point k-mesh for the field's response in a reduced basis, 6×6×6 k-mesh for the sum of the electric susceptibility): 4.0 min on 16 vCPUs (AMD EPYC).", "Our DFT code, r²SCAN single point with band energies, 2 runs (16 atoms, 48 k-points): 9 s (bands at 105 k-points) and 9 s (bands at 197 k-points) on 16 vCPUs.", "Our DFT code, r²SCAN single point with band energies, 3 runs (16 atoms, 48 k-points): from 9 s (bands at 1 k-point) to 12 s (bands at 23 k-points) on 4 vCPUs (AMD EPYC), summing to 31 s.", "Together these used 71 vCPU-minutes."]}}